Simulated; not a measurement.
{"formula": "RbTlSO4", "space_group": "Cmcm", "property": "band gap", "method": {"name": "HSE06, without phonons or spin–orbit coupling, but for the values that name the coupling", "program": "dft", "known_error": "In our tests on 56 compounds of Tl, Pb or Bi, HSE06 without spin–orbit coupling missed the measured gap by 0.5 eV on average, and was usually too wide."}, "notes": ["The change that spin–orbit coupling makes to the gap is from HSE06 made self-consistent with it.", "In our tests on 16 gaps under 4 eV, HSE06 with the coupling was 0.2 eV narrower than measured on average, and it can be 1 eV narrower in an ionic crystal."], "values": {"band_gap_eV": 4.7, "gap_type": "direct", "valence_top_at": "Γ", "conduction_bottom_at": "Γ", "least_direct_gap_eV": 4.7, "band_gap_with_spin_orbit_eV": 4.41, "least_direct_gap_with_spin_orbit_eV": 4.41}, "structure": {"cell": {"a": 6.057, "b": 10.406, "c": 8.216}, "sites": [["Rb", "4c", 0, 0.3126, 0.25], ["Tl", "4a", 0, 0, 0], ["S", "4c", 0, 0.6549, 0.25], ["O", "8f", 0, 0.2635, 0.6025], ["O", "8g", 0.2003, 0.571, 0.25]], "relaxed_in": "r²SCAN", "starting_structure": "a calculated one from the Alexandria database"}, "ground_state": {"method": "r²SCAN", "program": "dft", "energy_above_hull_meV_per_atom": 30, "band_gap_eV": 3.87, "band_gap_with_spin_orbit_eV": 3.56, "magnetic_order": "none"}, "run_times": {"this_property": ["HSE06 single point with band energies, 2 runs (14 atoms): 7 s (18 k-points, bands at 1 k-point) and 15 s (3×3×3 k-mesh, bands at 3 k-points) on 16 vCPUs (Intel Xeon).", "HSE06+SOC single point with band energies (14 atoms, 18 k-points, bands at 1 k-point): 53 s on 16 vCPUs (Intel Xeon).", "Together these used 20 vCPU-minutes."]}}